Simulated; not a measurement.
{"formula": "In4SbAs3", "space_group": "P-43m", "property": "barrier to an atom's migration", "of": {"atom": "In", "mechanism": "interstitial", "path": "the easiest"}, "method": {"name": "r²SCAN+rVV10 in a supercell, on paths from nudged elastic bands in the learned potential PET-MAD", "program": "The DFT code, with UPET 0.3.1 and ASE 3.30 for the paths"}, "notes": ["The barrier is the least energy, above the lowest form of one isolated interstitial, at which the hops that were found join into an endless path. The energy to make the interstitial, its binding to other defects, and zero-point motion are left out.", "The potential's own values and the hops' lengths come from structures that the learned potential PET-MAD relaxed and DFT didn't. The potential was trained on r²SCAN.", "The search follows a limited number of forms and hops, and can miss a lower path.", "Fixed settings of the search for hops, unless a run says otherwise: BFGS relaxes the defect's forms to 0.015 eV/Å or for 150 steps, whichever comes first. A band starts with 5 to 9 images between its ends, and has springs of 1 eV/Å² and the improved tangent. FIRE moves it to 0.3 eV/Å or for 25 steps, and then, with its top image climbing and looser limits for the others, to 0.04 eV/Å or for 80 steps. A band that passes a resting place is split there. A top image that hasn't settled is then moved on its own, by BFGS. A hop is given up if its ends relax to other places, if over 0.12 eV/Å is left on its top image, or if an atom jumps over 2.2 Å between images. In a larger cell BFGS relaxes each form and saddle to 0.01 eV/Å or for 110 steps, with a saddle kept from moving along its band. Any band still running 120 minutes into the search is stopped, and so is any relaxation at 180 minutes.", "Fixed settings of DFT's correction of a hop: it takes up to 10 quasi-Newton steps, which start from the potential's force constants and move no atom over 0.2 Å. They end once the next is predicted to change the energy by under 0.02 eV, or 0.06 after the last that is allowed, and that change is added. A saddle whose first forces reach 0.15 eV/Å (rms) is also tested by a step off it, if any step is left.", "The values leave out spin–orbit coupling."], "caution": "Some of these results are doubtful; see the notes after them.", "structure": {"cell": {"a": 6.195}, "sites": [["In", "4e", 0.2582, 0.2582, 0.2582], ["Sb", "1a", 0, 0, 0], ["As", "3c", 0, 0.5, 0.5]], "relaxed_in": "r²SCAN+rVV10", "starting_structure": "an ordered model of a disordered alloy, made by putting other elements into a structure from the Materials Project or the Crystallography Open Database and relaxing it with the learned potential PET-OMat"}, "values": {"barrier_eV": 0.5, "path_crosses_the_crystal": "in all three directions", "hops_calculated_in_DFT": [{"between": "form B and form B", "atoms_move_by_Å": [2.7, 2.7], "saddle_above_the_lowest_form_eV": 0.5}, {"between": "form B and form A", "length_Å": 2.66, "direction": "along ⟨111⟩", "saddle_above_the_lowest_form_eV": 1.14}], "energy_above_the_lowest_form_eV": {"form B": 0.0, "form A": 0.2}, "neighbours_of_the_atom_that_moves_farthest": {"at_the_limiting_saddle": "2 As at 2.74 to 2.98 Å, 4 In at 3.07 to 3.15 Å and 2 Sb at 3.10 to 3.32 Å", "nearest_other_atom_there": "As at 3.35 Å", "nearest_As_there_had_they_not_moved": "2.71 to 2.84 Å"}, "by_the_learned_potential_alone": {"barrier_without_size_correction_eV": 0.8, "energies_along_the_limiting_hop_without_size_correction_eV": [0.08, 0.31, 0.61, 0.8, 0.61, 0.31, 0.09], "limiting_hop_bows_by_Å": 0.3}}, "ground_state": {"method": "r²SCAN+rVV10", "program": "dft", "energy_above_hull_meV_per_atom": 18, "magnetic_order": "none"}, "notes_on_the_results": {"notes": ["The supercell has 64 atoms and repeats every 12.4 Å, with the crystal's lattice held. The interstitial is neutral, since the crystal comes out as a metal. If the real one has a gap, its interstitial may be charged, and have another barrier.", "As the potential relaxes it in this supercell, without DFT, the interstitial can rest in several forms. Form A is at (0.25, 0.25, 0.75), with 3 As at 2.74 Å and 1 Sb at 2.85 Å. Form B, which is 0.08 eV higher, is at (0.00, 0.00, 0.50), with 4 In at 2.94 Å, 4 As at 3.08 to 3.12 Å and 2 Sb at 3.16 Å. Form C, which is 0.50 eV higher, is at (0.50, 0.50, 0.50), with 4 In at 2.86 Å and 6 As at 3.13 Å.", "The barrier isn't corrected for the strain between the defect and its periodic copies, which is often worth 0.1 eV. The potential's correction, from a cell of 256 atoms (21.5 Å), wasn't applied, since the potential is too far from r²SCAN+rVV10 here.", "On the potential's interstitial and saddle, r²SCAN+rVV10 found forces of 0.16 eV/Å (rms). Relaxing them in r²SCAN+rVV10 moved atoms by up to 0.51 Å. That took 1 step for the interstitial and 4 steps for the saddle.", "In the supercell the potential has 0.80 eV for the saddle that limits its own easiest path, and on the same structures, with no atom moved, a second potential, PET-OMat, has 0.51 eV.", "The remaining notes are on the crystal's structure and ground state.", "The ground state's bands, in r²SCAN+rVV10, touch or overlap only slightly, and that functional can close a real gap."]}, "run_times": {"this_property": ["The learned potential PET-MAD, relaxations and nudged elastic bands for an interstitial's hops (65 atoms, at least 4 paths, minima and saddles relaxed again with 257 atoms): 80 s on 16 vCPUs (Intel Xeon).", "The learned potential PET-MAD, finite-difference Hessian to precondition DFT's steps, 4 runs (65 atoms): 45 to 84 s each on 4 vCPUs (AMD EPYC), summing to 4.6 min.", "r²SCAN+rVV10 single point, 13 runs (65 atoms, 32 k-points): 45 s to 2.9 min each on 16 vCPUs, summing to 25 min.", "Together these used 7.2 vCPU-hours."]}}